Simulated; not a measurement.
{"film": "amorphous In–Ga–Zn oxide (In:Ga:Zn = 2:1:1)", "defect": "one added H", "method": "Plane-wave PAW DFT in VASP 6.6.1, with the potentials In_d, Ga_d_GW, Zn, O and H, at 450 eV, in a periodic amorphous cell of about 72 metal atoms, made self-consistent at the one k-point (¼, ¼, ¼). Each run begins with a rough one in PBEsol, which in a charged cell gives a BRMIX warning, as it starts from neutral atoms. Every run is a single point at a structure that r²SCAN relaxed in our DFT code, in a cell that a learned potential had quenched. A defect's structure is a minimum from a search about one site. It needn't be the lowest there, nor its charge the stable one. The cell has one defect for about 100 O, and a uniform background cancels any charge. Its O are matched to the perfect film's by the least movement, which also names any vacant site, and a distance from the defect is from the nearest of that site and its H. r²SCAN and LAK are meta-GGAs, and HSE06 is a screened hybrid. A shift is a core electron's binding energy, as XPS sees it, less its element's mean in the perfect cell. An initial-state shift has no hole, and is that of the depth of r²SCAN's 1s level, for the metals too. A shift with the hole comes from the cost in total energy of taking an electron from one atom's O 1s, In 3d, Ga 2p or Zn 2p shell and out of the cell, while the valence electrons relax, without spin, and the atoms and the other core electrons are held. That cost less the 1s level's depth is set against its mean over eight O, or two atoms of that metal, drawn at random from the perfect cell, and the difference is added to the initial-state shift. A defect's cell is aligned with the perfect one on the levels of the half of the atoms that lie furthest from the defect. The atoms described are any hydroxyl's O, the nearest metal to any H on metal and, where electrons are trapped, the nearby metal or pair of metals whose spheres gain most s electrons in r²SCAN. Beside an H, those must also match the metals that hold the electrons in our DFT code. If that leaves no O or no metal, the most changed one is added, which is that within 4 Å whose 1s level the defect moves most, up or down. In, Ga and Zn count as bonded to O within 2.65, 2.35 and 2.5 Å, and to H within 2.45, 2.2 and 2.25, and H to O within 1.3.", "film's_making": "The film is modelled by 8 cubic, periodic and stoichiometric cells of 171 atoms, with no surface and no hydrogen of their own. A learned potential cooled each from a melt, at 10 K/ps from 1,900 to 700 K, at no pressure. r²SCAN relaxed the cells to zero pressure, though a cube keeps a shear stress of about 1 GPa, and aged them: it put a vacancy (neutral, and +2) or a proton at each O, or a hydride beside each metal atom, relaxed, undid that and relaxed again, and kept any form that was over 0.04 eV lower with no O–O or metal–metal bond. A wider search can still find lower ones. A sputtered or ALD film isn't made so, and its structure may differ.", "known_errors": "An initial-state shift can have the wrong sign beside a defect: in our first 450 or so defects, r²SCAN's hole added 0.4 to 1.0 eV at a hydroxyl, and took 0.3 to 1.0 eV from a metal with trapped electrons, 0.2 ± 0.1 from a hydride's metal and 0.1 ± 0.2 from an O beside a vacancy. Beside a charged defect that was alone, with no free carriers, the shifts would be roughly 0.2 eV higher for each positive charge and lower for each negative one, which can be 100% of them, and that isn't added. The few drawn atoms leave the zero of the shifts with a hole unsure by about 0.04 eV, or 8% of a shift of 0.5 eV. In five defects' cells, a cutoff of 600 eV or four k-points moved r²SCAN's shifts by at most 0.01 eV, or 2% of their mean size. Between gases, such shifts were within about 5% of those of PySCF with all electrons, though each metal had only two or three gases. No larger cell was tried, and no second code has repeated a film.", "lab_check": "Against hydroxyls' measured O 1s shifts in eight crystalline hydroxides and oxyhydroxides, r²SCAN's were 14% (0.16 eV) off on average, mostly too small, which passes our bar of 25%. LAK's and HSE06's were 12% off. In amorphous InGaZnO₄, ZnGa₂O₄ and ZnAl₂O₄, seven separations of O 1s from a metal's line, less the same in that metal's own oxide, were 92% (0.23 eV) off in r²SCAN, which misses that bar, though the sources themselves scatter by 0.1 to 0.3 eV. The shifts of metal–metal bonds in GaSe and InSe had the right sign and were 33% too small, but are too few for a test. No shift at a vacancy or a hydride was checked.", "series": "XPS shifts: added H atoms in amorphous In–Ga–Zn oxide (In:Ga:Zn = 2:1:1)", "cell": {"name": "cell 5, site 170", "atoms_with_no_defect": "In36 Ga18 Zn18 O99", "side_Å": 13.19, "film's_density_g/cm³": 6.1}, "charge": "−1", "hydrogen_is": "a hydroxyl", "atoms_within_4_Å_of_the_defect_or_described_below,_by_their_numbers_in_this_cell,_xyz_in_Å": "H 171: 0.00 0.00 0.00; O 122: 0.05 0.79 0.59; O 128: -0.63 -1.23 -1.13; Zn 59: 0.48 2.46 -0.37; O 85: -1.85 -0.72 1.85; Ga 38: -1.79 -0.17 -2.09; In 25: -1.80 1.47 1.63; O 143: 2.43 -0.91 -1.33; In 27: 1.66 1.04 2.22; In 5: -2.04 -2.23 0.18; Zn 67: -0.20 -1.77 2.51; O 151: -1.55 1.65 -2.15; In 7: 1.06 -2.54 -1.48; O 170: 1.33 1.95 -2.06; Ga 52: 3.13 0.07 0.09; O 130: 1.69 -1.26 2.65; O 127: -1.01 3.22 0.56; O 118: -0.40 -3.21 1.21; O 112: -3.32 -0.72 -1.06; O 157: -0.40 1.55 3.27", "about_this_form": ["A wider search in r²SCAN has since found a lower form at this site and charge.", "In r²SCAN this form's highest filled level lies over the conduction edge or within 0.3 eV of it, so in a larger cell the band may take its electrons.", "Its H is bonded as at charge +1, and metals nearby trap the two further electrons. Except in Ga-rich films with no In, such forms nearly always lie over their site's form at +1 in HSE06, even with the Fermi level at the conduction edge."], "atoms": [{"line": "O 1s of atom 122", "is": "a hydroxyl's O", "neighbours_(and_how_many_O_each_metal_has)": "Zn at 1.97 Å (4 O), In at 2.23 Å (6 O), In at 2.30 Å (5 O); H at 0.987 Å", "from_the_defect_Å": 0.99, "in_the_perfect_film": "Ga at 1.84 Å (4 O), Zn at 1.96 Å (4 O), In at 2.01 Å (5 O)", "moved_from_there_Å": 1.65, "initial-state_shift_in_r²SCAN_eV": 0.22, "of_which_the_change_from_the_perfect_film_eV": 0.03, "shift_with_the_hole_eV": {"r²SCAN": 0.64, "LAK": 0.7, "HSE06": 0.58}}, {"line": "Ga 2p of atom 52", "is": "a metal with a share of the trapped electrons", "neighbours": "O at 1.86, 1.93 and 1.97 Å; nearest metal In at 2.76 Å", "from_the_defect_Å": 3.13, "in_the_perfect_film": "O at 1.81, 1.84, 1.88 and 1.92 Å; nearest metal Ga at 3.07 Å", "moved_from_there_Å": 0.31, "s_electrons_gained_in_r²SCAN": 0.1, "initial-state_shift_in_r²SCAN_eV": 0.19, "of_which_the_change_from_the_perfect_film_eV": -0.04, "shift_with_the_hole_eV": {"r²SCAN": -0.5, "LAK": -0.53, "HSE06": -0.52}}, {"line": "In 3d of atom 27", "is": "a metal with a share of the trapped electrons", "neighbours": "O at 2.17, 2.30, 2.33, 2.36 and 2.43 Å; nearest metal Ga at 2.76 Å", "from_the_defect_Å": 2.96, "in_the_perfect_film": "O at 2.01, 2.07, 2.15, 2.26 and 2.27 Å; nearest metal Zn at 3.08 Å", "moved_from_there_Å": 0.44, "s_electrons_gained_in_r²SCAN": 0.08, "initial-state_shift_in_r²SCAN_eV": 0.37, "of_which_the_change_from_the_perfect_film_eV": 0.08, "shift_with_the_hole_eV": {"r²SCAN": -0.25, "LAK": -0.24, "HSE06": -0.31}}], "other_atoms_within_4_Å": {"columns": "the atom (and its neighbours), its distance from the defect in Å, its initial-state shift in r²SCAN, and the change in that from the perfect film, in eV", "rows": ["O 128 (In2Ga) 1.78 0.01 0.23", "Zn 59 (4 O) 2.53 0.22 0.01", "O 85 (In2Zn2) 2.71 -0.38 -0.27", "Ga 38 (4 O) 2.75 0.38 0.13", "In 25 (6 O, was 5 O) 2.83 0.05 -0.29", "O 143 (In2Ga) 2.92 -0.58 -0.05", "In 5 (6 O) 3.03 -0.37 0.05", "Zn 67 (4 O) 3.07 0.13 -0.06", "O 151 (In2Ga) 3.12 -0.05 -0.01", "In 7 (5 O) 3.12 -0.28 0.09", "O 170 (InGaZn) 3.13 -0.27 0.00", "O 130 (In3Zn) 3.38 -0.19 -0.19", "O 127 (In2Zn2) 3.42 -0.47 -0.58", "O 118 (In2Zn) 3.46 -0.21 0.03", "O 112 (In2GaZn) 3.55 0.41 0.03", "O 157 (In2Zn2) 3.64 0.09 -0.50"]}, "initial-state_shifts_in_r²SCAN_of_the_cell's_98_O_other_than_a_hydroxyl's": {"mean_change_from_the_perfect_film_of_the_10_within_4_Å_eV": -0.13, "greatest_eV": {"here": 0.81, "at_the_same_sites_in_the_perfect_film": 0.77}, "number_over_+0.8_eV": {"here": 1, "at_the_same_sites_in_the_perfect_film": 0}}, "rough_addition_to_the_shifts_beside_the_defect_if_it_were_alone,_with_no_background_or_free_carriers,_as_a_point_charge_in_the_film's_calculated_static_permittivity_eV": -0.19, "mean_seconds_for_one_hole_on_16_vCPUs,_with_the_last_two_starting_from_r²SCAN's_orbitals": {"the start in PBEsol": 262, "r²SCAN": 441, "LAK": 554, "HSE06": 2811}, "run_times": ["r²SCAN ground state, with core levels and field gradients, in VASP, 2 runs (171 to 172 atoms): 558 to 950 s each on 16 vCPUs (AMD EPYC, Intel Xeon).", "single points with a core hole in r²SCAN, then LAK, then HSE06, in VASP, 3 runs (172 atoms): 3,932 to 4,153 s each on 16 vCPUs (AMD EPYC, Intel Xeon).", "LAK ground state, with core levels and field gradients, in VASP (172 atoms): 690 s on 16 vCPUs (AMD EPYC).", "HSE06 ground state, with core levels and field gradients, in VASP (172 atoms): 4,483 s on 16 vCPUs (AMD EPYC)."]}